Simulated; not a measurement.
{"material": "amorphous Sn₄₄Zn₃₀Si₁₄In₁₂ oxide", "nominal_atomic_percent": {"In": 4.55, "O": 62.12, "Si": 5.3, "Sn": 16.67, "Zn": 11.36}, "how_its_cells_were_made": "The learned potential PET-MAD-S 1.6 cooled 6 melts of about 99 atoms (starting temperature 3200 to 3700 K) at 70 to 81 K/ps, with its pressure corrected to DFT's, to 45% of their starting temperature, and then to 300 K in a few ps. VASP, in r²SCAN+rVV10 without spin, then relaxed each glass's atoms and volume at 0 K. Springs kept the hot anions from pairing. So fast a quench leaves more disorder than a real glass has, and the composition may really crystallise or unmix.", "cell": "Number 2 of 6. One cell's values scatter about the glass's.", "atoms_in_the_cell": {"In": 4, "O": 61, "Si": 6, "Sn": 16, "Zn": 11}, "structure": {"method": "A learned potential's quench, last relaxed in r²SCAN+rVV10 by our DFT code.", "cubic_cell_side_angstrom": 10.683, "positions_angstrom": {"In": [[9.03, 8.12, 3.6], [5.46, 8.42, 2.25], [1.89, 7.18, 8.39], [9.63, 1.42, 10.19]], "O": [[9.13, 5.51, 6.32], [5.78, 1.09, 0.78], [5.4, 8.69, 9.01], [5.55, 9.43, 6.43], [4.4, 0.43, 8.86], [4.04, 0.71, 6.26], [9.09, 3.35, 9.58], [2.05, 7.48, 2.4], [9.09, 10.6, 0.99], [0.97, 7.39, 10.59], [0.04, 4.73, 0.44], [3.6, 2.99, 8.03], [6.4, 6.61, 10.15], [4.6, 3.06, 2.16], [2.93, 4.39, 10.66], [10.44, 10.33, 9.32], [7.78, 0.43, 5.9], [5.15, 4.8, 5.92], [1.34, 5.25, 8.16], [6.73, 3.36, 7.27], [7.63, 6.98, 7.84], [2.08, 1.51, 2.79], [9.98, 2.22, 4.3], [0.94, 9.87, 1.11], [1.77, 9.95, 4.33], [8.52, 8.42, 9.77], [8.19, 4.37, 1.26], [6.73, 9.9, 3.48], [2.85, 8.78, 9.36], [7.65, 0.8, 9.1], [3.92, 9.79, 1.39], [2.79, 6.12, 4.86], [0.2, 7.44, 4.62], [9.7, 2.71, 6.94], [1.27, 1.62, 5.96], [9.56, 10.2, 3.91], [5.18, 5.67, 2.79], [10.37, 2.22, 1.46], [6.65, 6.68, 5.28], [8.88, 5.89, 9.82], [1.88, 10.6, 7.84], [4.07, 6.39, 8.71], [10.05, 5.14, 3.08], [7.65, 2.0, 2.65], [0.23, 8.33, 7.74], [9.83, 7.6, 1.75], [0.84, 2.38, 9.3], [0.75, 4.09, 5.52], [6.65, 9.36, 0.74], [7.29, 7.45, 2.7], [10.15, 10.54, 6.64], [2.84, 8.19, 6.58], [2.75, 1.62, 0.21], [2.01, 4.71, 2.44], [3.44, 2.94, 4.88], [4.41, 0.52, 3.63], [4.3, 8.17, 4.01], [4.22, 7.27, 0.58], [6.06, 2.14, 5.07], [8.59, 8.64, 5.69], [7.57, 4.28, 4.0]], "Si": [[9.17, 4.56, 10.64], [0.05, 2.62, 5.68], [9.07, 10.22, 5.48], [0.35, 9.96, 7.85], [4.94, 7.26, 9.75], [7.81, 7.03, 9.44]], "Sn": [[2.67, 1.03, 4.69], [2.6, 1.5, 8.93], [9.21, 3.28, 2.81], [3.88, 1.14, 1.76], [10.07, 8.91, 0.21], [4.76, 2.88, 6.4], [3.83, 4.82, 1.61], [2.48, 8.63, 0.7], [2.17, 8.05, 4.49], [4.76, 6.35, 4.7], [5.85, 0.16, 5.04], [3.84, 9.59, 7.59], [7.28, 4.85, 6.0], [0.61, 6.16, 1.76], [6.07, 10.51, 9.86], [7.35, 0.24, 1.88]], "Zn": [[1.36, 3.1, 0.65], [6.09, 3.01, 3.36], [2.25, 4.3, 4.36], [7.96, 1.84, 7.41], [0.4, 0.43, 2.61], [10.47, 5.6, 4.94], [7.31, 5.62, 2.5], [6.83, 8.13, 6.57], [3.12, 4.69, 8.79], [0.01, 3.88, 8.21], [9.47, 7.3, 6.96]]}}, "density": {"method": "The volume that VASP's r²SCAN+rVV10 gave after the learned potential's quench.", "known_error": "It was 4% from the measured density (root mean square) in 45 oxide glasses and dense films.", "g_per_cm3": 5.75}, "thermal_conductivity": {"method": "Calculated by the harmonic theory of Allen and Feldman, in r²SCAN+rVV10 without spin, by our plane-wave PAW DFT code. That relaxed the cell's atoms again at its volume, to 0.003 eV/Å, and found its force constants by perturbation theory, at 500 eV and Γ. They were interpolated to 4×4×4 wavevectors, with the long-ranged forces of the Born charges. A mode's diffusivity sums its couplings to the others by the heat flux, and we gave that sum's delta function a Gaussian's standard deviation of 1.1 meV, which is four spacings of the lower half of the modes. The modes have Bose–Einstein statistics, and the structure is frozen at every temperature. Anharmonicity, the long free paths of sound waves, any electrons' heat and a film's interfaces are left out.", "known_error": "It usually reads low, and it failed its check on films. For about 55 bulk oxide glasses at room temperature, it gave a median 0.8 of the measured value, and 0.65 to 1.1 for eight in ten. About a quarter of those were measured as diffusivities, which we multiplied by our own heat capacities. For 19 oxide and nitride films the median was 0.8 too, but that range was 0.5 to 1.6, and it predicted the changes between one laboratory's films no better than assuming none. In–Zn and In–Ga–Zn oxides read 0.45 to 0.75, and no oxide of Hf or Zr could be checked. Other temperatures are nearly unchecked, and the cold values can be much lower still, as Si₃N₄'s was at 100 K.", "at_300_k_w_per_m_k": 0.755, "along_x_y_and_z_at_300_k_w_per_m_k": [0.791, 0.777, 0.697], "by_temperature_w_per_m_k": {"100 K": 0.427, "150 K": 0.562, "200 K": 0.652, "250 K": 0.713, "300 K": 0.755, "400 K": 0.806, "500 K": 0.835, "600 K": 0.851}}, "dielectric_response": {"method": "Perturbation theory in r²SCAN+rVV10 by our DFT code, on a shifted 2×2×2 mesh, with the ions' part from the harmonic modes at Γ. One soft mode can dominate that part in a cell.", "known_error": "These weren't themselves checked against measurements. In 356 oxide cells both constants were a median 2% above those of a method in VASP, whose static constant erred by about 25% against measured oxides. That one was 1.6 to 1.8 times too high for five of nine films with much La or Zr, and only 0.4 to 0.6 of the four highest measured constants, those of Nb₂O₅, SrTa₂O₆, LaLuO₃ and a bismuth borate.", "electronic_dielectric_constant": 3.92, "static_dielectric_constant": 14.3, "mean_born_charges_e": {"In": 3.33, "O": -1.99, "Si": 3.43, "Sn": 3.95, "Zn": 2.21}}, "run_times": ["r²SCAN+rVV10 relaxation, perturbation theory with a field and Allen–Feldman sums in our DFT code (98 atoms): 651 s on 16 vCPUs (AMD EPYC)."]}